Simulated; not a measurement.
{"material": "PdAs₂ on GaN(0001)", "family": "contacts to nitride semiconductors", "design": {"semiconductor": "GaN", "face": "(0001)", "contact": "PdAs2"}, "name": "PdAs₂ on GaN(0001)", "semiconductor": "GaN", "semiconductor_face": "(0001)", "contact": "PdAs2", "contact_structure": "relaxed from COD 9012346", "contact_space_group": "Pa-3", "spin": "none, so any magnetic order is left out", "terminating_element": null, "segregated_element": null, "method": "Periodic cells of alternating semiconductor and contact, each with two interfaces and its own orientation of the contact, which takes the strain. The learned potential PET-MAD chose each cell's endings and arrangement. Our DFT code then relaxed all but the semiconductor's middle in r²SCAN (PAW, 480 eV). A barrier joins r²SCAN's Fermi level to the bulk's HSE06 band edges through the electrostatic potential in that middle, with spin–orbit coupling in the valence edge. It is the named face's, and the interface energy is the mean of that face's and the opposite one's. The interface energy is against the bulk semiconductor and the strained contact, whose strain energy is the learned potential's, at the chemical potentials given, which are in the middle of any range that is left free, and against the pure element for any added atoms. That with no reservoir has each cell at the potentials that favour it least, of those that the two crystals allow. A relaxation has settled once its forces are under 0.12 eV/Å and the next step promises under 0.03 eV, or once they are under 0.35 eV/Å and two steps have gained under 0.03 eV.", "check_against_measurements": {"summary": "This method failed its comparison with measurements on such contacts. Against published electron barriers of 13 contacts on GaN and AlN, it was 1.16 eV off (root mean square), though studies of n-type and p-type layers differ by more than that among themselves. Within one study, the difference between two contacts was 1.00 eV off, which is worse than the 0.42 eV of predicting none. AlGaN₂, BN, most compounds and interface energies are unchecked. That comparison came before the search was made to favour stoichiometric faces, and a rerun of most of its cases was still worse than predicting none. The calculated gaps of GaN and AlN are 3.15 and 5.61 eV, against a measured 3.43 (Liu et al., MRS Proceedings) and 6.02 (Physical Review B 82, 075208, 2010). So these values are this method's, and aren't known to be a real contact's.", "properties": {}}, "notes": ["on this polar face the barrier is rough, as the potential's slope in the semiconductor's middle is followed in a straight line to the face", "arsenic's chemical potential is against its layers as r²SCAN relaxed them, which lie much further apart than in grey arsenic", "every interface is clean and at 0 K; the search lets the outer 3 to 4 Å of each crystal mix, which for a reactive metal can take up most or all of the contact, as that may be only 11 Å thick", "the search is short and can miss the lowest arrangement, and the barriers have no image lowering or band bending", "the k-mesh is shifted to leave out the zone's centre, so states at a band's very edge aren't sampled; a negative barrier means that the Fermi level lies in the band, and its size is rough", "VASP supplied the band edges' small steps from the k-mesh to the true extrema, and the spin–orbit shift", "in choosing the cells, any more or less N than a stoichiometric face has was priced at whichever end of the semiconductor's range of chemical potentials favours it least", "the search could add or remove outer atoms, so the element that meets the contact needn't be the one that usually ends this face"], "electron_barrier_eV": 0.58, "hole_barrier_eV": 2.57, "hse06_band_gap_eV": 3.15, "interface_energy_J_per_m2": 1.9, "interface_energy_with_no_reservoir_J_per_m2": 1.91, "values_are": "means over the cells", "cells_without_a_result": 0, "barrier_standard_error_eV": 0.19, "barrier_standard_error_is": "from the 0.27 eV by which such a contact's cells usually scatter", "chemical_potentials_against_the_elements_eV": {"Ga": -0.65, "N": -0.65, "Pd": -0.52, "As": -0.26}, "cells": [{"contact_face": "(111)", "contact_strains_percent": [-1.0, -1.0], "area_angstrom2": 61.6, "formula": "As32Ga63N63Pd16", "electron_barrier_eV": 0.71, "hole_barrier_eV": 2.44, "interface_energy_J_per_m2": 1.87, "rough_electron_barrier_at_the_opposite_face_eV": 2.26, "k_mesh": [4, 4, 1], "largest_force_eV_per_angstrom": 0.114, "relaxation_settled": true, "thickest_mixed_layer_angstrom": 0.0, "contact_atoms": 48, "contact_atoms_over_3.6_angstrom_from_the_semiconductors": 33, "structure_from_the_learned_potential": {"lattice_angstrom": [[-1.594, 8.284, 0.0], [-6.377, -5.523, 0.0], [0.858, 4.184, 38.409]], "species": ["As", "As", "As", "As", "As", "As", "Pd", "Pd", "Pd", "Pd", "As", "As", "N", "N", "N", "N", "N", "N", "N", "Ga", "Ga", "Ga", "Ga", "Ga", "Ga", "Ga", "N", "N", "N", "N", "N", "N", "N", "Ga", "Ga", "Ga", "Ga", "Ga", "Ga", "Ga", "N", "N", "N", "N", "N", "N", "N", "Ga", "Ga", "Ga", "Ga", "Ga", "Ga", "Ga", "N", "N", "N", "N", "N", "N", "N", "Ga", "Ga", "Ga", "Ga", "Ga", "Ga", "Ga", "N", "N", "N", "N", "N", "N", "N", "Ga", "Ga", "Ga", "Ga", "Ga", "Ga", "Ga", "N", "N", "N", "N", "N", "N", "N", "Ga", "Ga", "Ga", "Ga", "Ga", "Ga", "Ga", "N", "N", "N", "N", "N", "N", "N", "Ga", "Ga", "Ga", "Ga", "Ga", "Ga", "Ga", "N", "N", "N", "N", "N", "N", "N", "Ga", "Ga", "Ga", "Ga", "Ga", "Ga", "Ga", "N", "N", "N", "N", "N", "N", "N", "Ga", "Ga", "Ga", "Ga", "Ga", "Ga", "Ga", "As", "As", "As", "As", "As", "As", "Pd", "Pd", "Pd", "Pd", "As", "As", "As", "As", "As", "As", "As", "As", "As", "Pd", "Pd", "Pd", "Pd", "As", "As", "As", "As", "As", "As", "As", "As", "Pd", "Pd", "Pd", "Pd", "As"], "cartesian_positions_angstrom": [[-1.485, 0.535, -15.054], [-3.636, 3.344, -14.969], [-6.327, -1.506, -14.93], [-2.89, 5.484, -14.116], [-4.932, -3.34, -14.064], [-6.48, 1.817, -13.369], [-0.376, 0.645, -12.884], [-7.127, -0.471, -12.856], [-4.195, 2.571, -12.728], [-3.142, -2.66, -12.522], [-3.079, 0.094, -12.549], [-1.714, 2.746, -12.38], [-6.431, -0.046, -10.752], [-0.013, 0.043, -10.732], [-4.687, -2.761, -10.713], [-3.168, 0.025, -10.666], [-3.259, 5.539, -10.67], [-4.739, 2.709, -10.632], [-1.592, 2.748, -10.524], [-6.39, 1.822, -10.182], [-4.838, -0.958, -10.126], [-6.263, -3.685, -10.08], [-1.539, -0.937, -10.074], [-1.652, 4.669, -10.05], [-4.773, 4.559, -10.005], [-3.216, 1.833, -9.924], [-6.383, 1.838, -8.15], [-4.782, -0.908, -8.133], [-6.358, -3.67, -8.103], [-1.59, -0.916, -8.101], [-1.603, 4.608, -8.087], [-4.781, 4.586, -8.047], [-3.182, 1.83, -8.014], [-6.375, 0.013, -7.492], [-7.96, 2.765, -7.488], [-4.775, -2.747, -7.47], [-3.191, 5.526, -7.457], [-4.808, 2.748, -7.449], [-1.572, 2.768, -7.458], [-3.188, -0.023, -7.452], [-4.782, -2.754, -5.506], [-6.375, 0.002, -5.521], [-3.188, -0.008, -5.499], [-4.789, 2.756, -5.493], [0.003, 0.001, -5.518], [-1.588, 2.762, -5.501], [-3.186, 5.525, -5.498], [-6.371, -3.683, -4.874], [-1.589, 4.604, -4.874], [-4.786, -0.918, -4.871], [-6.381, 1.838, -4.871], [-1.588, -0.919, -4.872], [-3.187, 1.84, -4.876], [-4.783, 4.604, -4.874], [-6.377, -3.682, -2.917], [-1.594, 4.602, -2.917], [-4.783, -0.92, -2.917], [-6.377, 1.841, -2.917], [-1.594, -0.92, -2.917], [-3.188, 1.841, -2.917], [-4.783, 4.602, -2.917], [-4.783, -2.761, -2.277], [-6.377, 0.0, -2.277], [-3.188, 0.0, -2.277], [-4.783, 2.761, -2.277], [0.0, 0.0, -2.277], [-1.594, 2.761, -2.277], [-3.188, 5.522, -2.277], [-4.783, -2.761, -0.32], [-6.377, 0.0, -0.32], [-3.188, 0.0, -0.32], [-4.783, 2.761, -0.32], [0.0, 0.0, -0.32], [-1.594, 2.761, -0.32], [-3.188, 5.522, -0.32], [-6.377, -3.682, 0.32], [-1.594, 4.602, 0.32], [-4.783, -0.92, 0.32], [-6.377, 1.841, 0.32], [-1.594, -0.92, 0.32], [-3.188, 1.841, 0.32], [-4.783, 4.602, 0.32], [-6.377, -3.682, 2.277], [-1.594, 4.602, 2.277], [-4.783, -0.92, 2.277], [-6.377, 1.841, 2.277], [-1.594, -0.92, 2.277], [-3.188, 1.841, 2.277], [-4.783, 4.602, 2.277], [-4.783, -2.761, 2.917], [-6.377, 0.0, 2.917], [-3.188, 0.0, 2.917], [-4.783, 2.761, 2.917], [0.0, 0.0, 2.917], [-1.594, 2.761, 2.917], [-3.188, 5.522, 2.917], [-4.786, -2.76, 4.88], [-6.383, -0.005, 4.879], [-3.191, -0.008, 4.887], [-4.786, 2.762, 4.884], [-0.005, 0.001, 4.881], [-1.588, 2.765, 4.877], [-3.187, 5.518, 4.879], [-6.376, -3.68, 5.503], [-1.596, 4.602, 5.511], [-4.794, -0.922, 5.508], [-6.384, 1.833, 5.491], [-1.591, -0.93, 5.504], [-3.178, 1.842, 5.482], [-4.785, 4.611, 5.496], [-3.161, 1.845, 7.442], [-6.39, 1.828, 7.456], [-4.796, 4.62, 7.467], [-6.376, -3.678, 7.474], [-1.586, -0.945, 7.48], [-4.806, -0.921, 7.489], [-1.599, 4.606, 7.489], [-4.78, 2.757, 7.995], [-3.187, -0.002, 8.026], [-6.375, -5.516, 8.074], [-1.579, 2.774, 8.103], [-3.196, 5.498, 8.118], [-4.795, -2.763, 8.113], [-6.397, 0.007, 8.124], [-4.764, 2.744, 9.909], [-3.175, -0.006, 9.975], [-6.374, -5.51, 10.047], [-1.568, 2.794, 10.09], [-4.813, -2.76, 10.124], [-3.209, 5.471, 10.139], [-6.411, 0.016, 10.151], [-3.176, 1.845, 10.554], [-1.591, -0.939, 10.598], [-6.352, 1.887, 10.658], [-4.771, -0.894, 10.647], [-4.826, 4.534, 10.688], [-6.41, -3.692, 10.788], [-1.609, 4.595, 10.886], [-5.642, 3.193, 12.696], [-3.613, 1.975, 12.947], [-1.665, -0.633, 13.005], [-4.24, -0.417, 13.018], [-0.453, 1.466, 13.377], [-1.641, 4.625, 13.637], [-2.261, 2.441, 14.903], [-5.717, -0.625, 15.051], [-6.426, 3.631, 14.971], [-3.13, 6.383, 15.057], [-7.14, 1.324, 15.555], [-3.956, -2.374, 14.671], [-4.32, 3.019, 16.305], [-2.066, 0.237, 16.323], [-0.748, 3.514, 16.513], [-3.596, 5.162, 17.18], [-5.593, -3.733, 17.196], [-4.301, -0.274, 17.11], [-7.172, 1.322, 17.992], [-0.81, 0.4, 18.552], [-3.972, -2.346, 18.542], [-4.781, 1.791, 18.516], [-1.595, 4.541, 18.598], [-2.404, 2.237, 19.152], [-5.94, -1.598, 19.933], [-5.285, 3.842, 19.878], [-2.344, -1.026, 19.924], [-5.204, 0.564, 20.72], [-2.464, 5.523, 20.74], [-5.91, -4.882, 20.726], [-2.436, 2.264, 21.594], [-4.021, 4.094, 22.039], [-7.15, 1.322, 22.097], [-6.4, -2.824, 22.086], [-3.201, -0.05, 22.088], [-3.996, -2.35, 22.631]]}, "structure_relaxed_in_r2scan": {"lattice_angstrom": [[-1.594, 8.284, 0.0], [-6.377, -5.523, 0.0], [0.872, 4.147, 38.384]], "species": ["As", "As", "As", "As", "As", "As", "Pd", "Pd", "Pd", "Pd", "As", "As", "N", "N", "N", "N", "N", "N", "N", "Ga", "Ga", "Ga", "Ga", "Ga", "Ga", "Ga", "N", "N", "N", "N", "N", "N", "N", "Ga", "Ga", "Ga", "Ga", "Ga", "Ga", "Ga", "N", "N", "N", "N", "N", "N", "N", "Ga", "Ga", "Ga", "Ga", "Ga", "Ga", "Ga", "N", "N", "N", "N", "N", "N", "N", "Ga", "Ga", "Ga", "Ga", "Ga", "Ga", "Ga", "N", "N", "N", "N", "N", "N", "N", "Ga", "Ga", "Ga", "Ga", "Ga", "Ga", "Ga", "N", "N", "N", "N", "N", "N", "N", "Ga", "Ga", "Ga", "Ga", "Ga", "Ga", "Ga", "N", "N", "N", "N", "N", "N", "N", "Ga", "Ga", "Ga", "Ga", "Ga", "Ga", "Ga", "N", "N", "N", "N", "N", "N", "N", "Ga", "Ga", "Ga", "Ga", "Ga", "Ga", "Ga", "N", "N", "N", "N", "N", "N", "N", "Ga", "Ga", "Ga", "Ga", "Ga", "Ga", "Ga", "As", "As", "As", "As", "As", "As", "Pd", "Pd", "Pd", "Pd", "As", "As", "As", "As", "As", "As", "As", "As", "As", "Pd", "Pd", "Pd", "Pd", "As", "As", "As", "As", "As", "As", "As", "As", "Pd", "Pd", "Pd", "Pd", "As"], "cartesian_positions_angstrom": [[-1.602, 0.532, -15.012], [-3.652, 3.366, -14.966], [-6.336, -1.526, -14.936], [-2.896, 5.513, -14.131], [-4.948, -3.354, -14.02], [-6.502, 1.848, -13.373], [-0.406, 0.644, -12.893], [-7.151, -0.45, -12.871], [-4.217, 2.605, -12.73], [-3.118, -2.677, -12.493], [-3.141, 0.074, -12.565], [-1.735, 2.748, -12.395], [-6.422, -0.043, -10.752], [0.003, 0.04, -10.721], [-4.674, -2.758, -10.705], [-3.154, 0.021, -10.674], [-3.25, 5.537, -10.668], [-4.726, 2.705, -10.62], [-1.589, 2.744, -10.541], [-6.379, 1.819, -10.173], [-4.829, -0.955, -10.125], [-6.256, -3.685, -10.091], [-1.532, -0.936, -10.079], [-1.64, 4.662, -10.056], [-4.764, 4.549, -10.001], [-3.203, 1.825, -9.923], [-6.376, 1.835, -8.142], [-4.776, -0.911, -8.13], [-6.352, -3.67, -8.107], [-1.584, -0.919, -8.098], [-1.599, 4.604, -8.089], [-4.775, 4.581, -8.04], [-3.176, 1.826, -8.011], [-6.372, 0.008, -7.493], [-7.955, 2.764, -7.492], [-4.77, -2.751, -7.472], [-3.185, 5.524, -7.458], [-4.8, 2.743, -7.447], [-1.567, 2.765, -7.46], [-3.181, -0.026, -7.453], [-4.779, -2.756, -5.504], [-6.372, 0.0, -5.517], [-3.185, -0.01, -5.494], [-4.785, 2.754, -5.488], [0.006, 0.0, -5.515], [-1.585, 2.761, -5.498], [-3.183, 5.522, -5.495], [-6.369, -3.684, -4.881], [-1.587, 4.603, -4.881], [-4.784, -0.92, -4.877], [-6.379, 1.837, -4.878], [-1.586, -0.921, -4.879], [-3.184, 1.838, -4.882], [-4.781, 4.602, -4.881], [-6.377, -3.682, -2.917], [-1.594, 4.602, -2.917], [-4.783, -0.92, -2.917], [-6.377, 1.841, -2.917], [-1.594, -0.92, -2.917], [-3.188, 1.841, -2.917], [-4.783, 4.602, -2.917], [-4.783, -2.761, -2.277], [-6.377, 0.0, -2.277], [-3.188, 0.0, -2.277], [-4.783, 2.761, -2.277], [0.0, 0.0, -2.277], [-1.594, 2.761, -2.277], [-3.188, 5.522, -2.277], [-4.783, -2.761, -0.32], [-6.377, 0.0, -0.32], [-3.188, 0.0, -0.32], [-4.783, 2.761, -0.32], [0.0, 0.0, -0.32], [-1.594, 2.761, -0.32], [-3.188, 5.522, -0.32], [-6.377, -3.682, 0.32], [-1.594, 4.602, 0.32], [-4.783, -0.92, 0.32], [-6.377, 1.841, 0.32], [-1.594, -0.92, 0.32], [-3.188, 1.841, 0.32], [-4.783, 4.602, 0.32], [-6.377, -3.682, 2.277], [-1.594, 4.602, 2.277], [-4.783, -0.92, 2.277], [-6.377, 1.841, 2.277], [-1.594, -0.92, 2.277], [-3.188, 1.841, 2.277], [-4.783, 4.602, 2.277], [-4.783, -2.761, 2.917], [-6.377, 0.0, 2.917], [-3.188, 0.0, 2.917], [-4.783, 2.761, 2.917], [0.0, 0.0, 2.917], [-1.594, 2.761, 2.917], [-3.188, 5.522, 2.917], [-4.786, -2.757, 4.875], [-6.382, -0.004, 4.874], [-3.192, -0.008, 4.882], [-4.785, 2.764, 4.881], [-0.005, 0.002, 4.877], [-1.587, 2.768, 4.873], [-3.187, 5.518, 4.874], [-6.376, -3.679, 5.508], [-1.596, 4.605, 5.517], [-4.796, -0.921, 5.516], [-6.385, 1.833, 5.496], [-1.592, -0.931, 5.509], [-3.176, 1.842, 5.486], [-4.787, 4.615, 5.502], [-3.16, 1.846, 7.433], [-6.392, 1.828, 7.448], [-4.796, 4.624, 7.46], [-6.374, -3.676, 7.466], [-1.588, -0.944, 7.47], [-4.809, -0.918, 7.483], [-1.598, 4.61, 7.482], [-4.781, 2.758, 8.004], [-3.187, -0.001, 8.044], [-6.377, -5.515, 8.088], [-1.577, 2.777, 8.113], [-3.196, 5.498, 8.138], [-4.796, -2.758, 8.132], [-6.398, 0.009, 8.148], [-4.765, 2.745, 9.903], [-3.172, -0.001, 9.975], [-6.379, -5.513, 10.04], [-1.565, 2.797, 10.075], [-4.815, -2.75, 10.122], [-3.218, 5.47, 10.136], [-6.408, 0.02, 10.152], [-3.175, 1.853, 10.563], [-1.593, -0.939, 10.629], [-6.353, 1.898, 10.679], [-4.762, -0.884, 10.691], [-4.839, 4.53, 10.705], [-6.416, -3.694, 10.804], [-1.613, 4.592, 10.908], [-5.641, 3.195, 12.717], [-3.576, 2.014, 12.95], [-1.669, -0.627, 13.034], [-4.233, -0.371, 13.056], [-0.429, 1.468, 13.375], [-1.643, 4.622, 13.636], [-2.238, 2.432, 14.921], [-5.72, -0.615, 15.068], [-6.402, 3.621, 15.006], [-3.135, 6.383, 15.082], [-7.134, 1.326, 15.568], [-3.952, -2.38, 14.609], [-4.31, 3.006, 16.313], [-2.074, 0.23, 16.328], [-0.734, 3.516, 16.519], [-3.598, 5.15, 17.198], [-5.583, -3.74, 17.211], [-4.301, -0.285, 17.126], [-7.173, 1.321, 18.01], [-0.809, 0.39, 18.542], [-3.983, -2.355, 18.543], [-4.785, 1.786, 18.522], [-1.6, 4.535, 18.6], [-2.406, 2.227, 19.129], [-5.949, -1.61, 19.938], [-5.295, 3.848, 19.876], [-2.349, -1.023, 19.91], [-5.214, 0.558, 20.724], [-2.462, 5.526, 20.714], [-5.917, -4.894, 20.71], [-2.435, 2.247, 21.572], [-4.027, 4.099, 22.027], [-7.164, 1.307, 22.073], [-6.408, -2.834, 22.06], [-3.21, -0.055, 22.09], [-4.033, -2.338, 22.607]]}}, {"contact_face": "(111)", "contact_strains_percent": [-1.0, -1.0], "area_angstrom2": 61.6, "formula": "As31Ga63N63Pd16", "electron_barrier_eV": 0.46, "hole_barrier_eV": 2.7, "interface_energy_J_per_m2": 1.92, "rough_electron_barrier_at_the_opposite_face_eV": 2.46, "k_mesh": [4, 4, 1], "largest_force_eV_per_angstrom": 0.087, "relaxation_settled": true, "thickest_mixed_layer_angstrom": 0.0, "contact_atoms": 47, "contact_atoms_over_3.6_angstrom_from_the_semiconductors": 32, "structure_from_the_learned_potential": {"lattice_angstrom": [[-1.594, -8.284, 0.0], [6.377, -5.523, 0.0], [-1.483, -3.156, 37.942]], "species": ["As", "As", "As", "As", "As", "As", "As", "Pd", "Pd", "Pd", "Pd", "As", "N", "N", "N", "N", "N", "N", "N", "Ga", "Ga", "Ga", "Ga", "Ga", "Ga", "Ga", "N", "N", "N", "N", "N", "N", "N", "Ga", "Ga", "Ga", "Ga", "Ga", "Ga", "Ga", "N", "N", "N", "N", "N", "N", "N", "Ga", "Ga", "Ga", "Ga", "Ga", "Ga", "Ga", "N", "N", "N", "N", "N", "N", "N", "Ga", "Ga", "Ga", "Ga", "Ga", "Ga", "Ga", "N", "N", "N", "N", "N", "N", "N", "Ga", "Ga", "Ga", "Ga", "Ga", "Ga", "Ga", "N", "N", "N", "N", "N", "N", "N", "Ga", "Ga", "Ga", "Ga", "Ga", "Ga", "Ga", "N", "N", "N", "N", "N", "N", "N", "Ga", "Ga", "Ga", "Ga", "Ga", "Ga", "Ga", "N", "N", "N", "N", "N", "N", "N", "Ga", "Ga", "Ga", "Ga", "Ga", "Ga", "Ga", "N", "N", "N", "N", "N", "Ga", "N", "N", "Ga", "Ga", "Ga", "Ga", "Ga", "Ga", "As", "As", "As", "As", "As", "As", "Pd", "Pd", "Pd", "Pd", "As", "As", "As", "As", "As", "As", "As", "As", "Pd", "Pd", "Pd", "Pd", "As", "As", "As", "As", "As", "As", "As", "As", "Pd", "Pd", "Pd", "Pd", "As"], "cartesian_positions_angstrom": [[-0.428, -3.437, -14.76], [3.19, -4.192, -14.761], [0.44, -8.966, -14.756], [5.13, -6.807, -13.927], [1.739, -5.978, -13.926], [2.712, -9.331, -13.922], [4.788, -11.971, -13.256], [2.468, -11.447, -12.715], [0.028, -4.707, -12.716], [-0.889, -8.719, -12.714], [3.196, -7.37, -12.487], [1.596, -2.767, -12.316], [0.009, -5.46, -10.68], [3.134, -11.073, -10.681], [-1.539, -8.322, -10.68], [1.633, -8.241, -10.712], [3.211, -5.574, -10.712], [4.728, -8.273, -10.71], [1.598, -2.761, -10.469], [4.786, -11.966, -10.146], [3.172, -9.218, -10.101], [1.598, -6.42, -10.101], [4.805, -6.452, -10.1], [-0.103, -3.659, -10.007], [0.076, -9.124, -10.005], [3.226, -3.784, -10.004], [4.785, -11.965, -8.135], [1.589, -6.436, -8.097], [4.794, -6.44, -8.096], [3.188, -9.214, -8.097], [0.018, -9.195, -8.056], [-0.014, -3.672, -8.057], [3.19, -3.7, -8.055], [-0.005, -5.529, -7.478], [3.2, -11.047, -7.478], [4.782, -13.796, -7.478], [1.614, -8.272, -7.465], [4.766, -8.274, -7.465], [3.192, -5.542, -7.465], [1.596, -2.76, -7.461], [3.193, -11.047, -5.507], [1.599, -8.281, -5.499], [-0.002, -5.524, -5.508], [4.78, -8.282, -5.499], [3.19, -5.527, -5.498], [1.595, -2.761, -5.499], [0.001, 0.004, -5.507], [3.192, -3.683, -4.88], [0.002, -9.201, -4.88], [4.784, -11.965, -4.875], [3.19, -9.206, -4.875], [1.594, -6.442, -4.875], [-0.001, -3.682, -4.88], [4.786, -6.442, -4.875], [3.188, -3.682, -2.917], [0.0, -9.204, -2.917], [4.783, -11.965, -2.917], [3.188, -9.204, -2.917], [1.594, -6.443, -2.917], [0.0, -3.682, -2.917], [4.783, -6.443, -2.917], [3.188, -11.045, -2.277], [1.594, -8.284, -2.277], [0.0, -5.522, -2.277], [4.783, -8.284, -2.277], [3.188, -5.522, -2.277], [1.594, -2.761, -2.277], [0.0, 0.0, -2.277], [3.188, -11.045, -0.32], [1.594, -8.284, -0.32], [0.0, -5.522, -0.32], [4.783, -8.284, -0.32], [3.188, -5.522, -0.32], [1.594, -2.761, -0.32], [0.0, 0.0, -0.32], [3.188, -3.682, 0.32], [0.0, -9.204, 0.32], [4.783, -11.965, 0.32], [3.188, -9.204, 0.32], [1.594, -6.443, 0.32], [0.0, -3.682, 0.32], [4.783, -6.443, 0.32], [3.188, -3.682, 2.277], [0.0, -9.204, 2.277], [4.783, -11.965, 2.277], [3.188, -9.204, 2.277], [1.594, -6.443, 2.277], [0.0, -3.682, 2.277], [4.783, -6.443, 2.277], [3.188, -11.045, 2.917], [1.594, -8.284, 2.917], [0.0, -5.522, 2.917], [4.783, -8.284, 2.917], [3.188, -5.522, 2.917], [1.594, -2.761, 2.917], [0.0, 0.0, 2.917], [3.188, -11.048, 4.884], [1.591, -8.276, 4.875], [0.003, -5.525, 4.882], [4.782, -8.288, 4.878], [3.182, -5.529, 4.882], [1.593, -2.762, 4.882], [0.002, 0.002, 4.883], [3.185, -3.689, 5.5], [0.006, -9.202, 5.498], [4.789, -11.962, 5.508], [3.179, -9.2, 5.488], [1.59, -6.443, 5.519], [-0.001, -3.687, 5.502], [4.783, -6.444, 5.492], [3.166, -9.199, 7.446], [4.785, -6.45, 7.456], [0.016, -9.193, 7.465], [3.178, -3.7, 7.471], [4.795, -11.96, 7.488], [1.588, -6.442, 7.506], [-0.004, -3.69, 7.471], [1.583, -2.749, 8.062], [0.006, -5.51, 8.134], [3.177, -11.036, 8.04], [4.765, -8.297, 8.054], [6.382, -5.534, 8.062], [3.2, -5.543, 8.095], [1.6, -8.28, 8.128], [3.159, -11.037, 9.99], [0.016, -0.025, 10.019], [1.575, -2.727, 10.021], [4.737, -8.318, 9.992], [3.222, -5.558, 10.094], [-0.022, -3.599, 10.728], [1.62, -8.265, 10.135], [0.0, -5.497, 10.192], [3.154, -3.674, 10.564], [4.737, -11.994, 10.602], [0.016, -9.181, 10.727], [4.833, -6.507, 10.69], [3.203, -9.236, 10.74], [1.618, -6.431, 10.799], [3.882, -12.16, 12.887], [3.004, -3.923, 12.977], [5.915, -7.628, 12.79], [-0.079, -9.06, 13.264], [3.56, -9.776, 13.252], [2.051, -6.138, 13.407], [1.541, -10.439, 14.674], [5.501, -9.078, 14.734], [4.776, -13.216, 14.823], [3.801, -6.875, 14.985], [-0.014, -5.812, 15.044], [3.156, -11.889, 16.119], [1.158, -2.865, 16.048], [2.136, -8.461, 16.081], [3.399, -5.405, 16.93], [4.365, -8.892, 16.928], [0.502, -0.69, 16.89], [0.159, -5.927, 17.578], [4.11, -10.999, 18.28], [1.682, -4.084, 18.229], [0.906, -8.203, 18.256], [4.901, -6.825, 18.32], [1.692, -10.52, 18.811], [0.066, -2.778, 19.636], [2.866, -7.451, 19.64], [5.386, -4.784, 19.655], [4.96, -10.028, 20.442], [-0.345, -7.966, 20.45], [2.108, -5.296, 20.43], [1.709, -10.524, 21.243], [0.933, -1.78, 21.795], [3.302, -8.704, 21.792], [4.081, -4.53, 21.796], [0.116, -5.924, 21.833], [4.898, -6.845, 22.293]]}, "structure_relaxed_in_r2scan": {"lattice_angstrom": [[-1.594, -8.284, 0.0], [6.377, -5.523, 0.0], [-1.485, -3.148, 37.911]], "species": ["As", "As", "As", "As", "As", "As", "As", "Pd", "Pd", "Pd", "Pd", "As", "N", "N", "N", "N", "N", "N", "N", "Ga", "Ga", "Ga", "Ga", "Ga", "Ga", "Ga", "N", "N", "N", "N", "N", "N", "N", "Ga", "Ga", "Ga", "Ga", "Ga", "Ga", "Ga", "N", "N", "N", "N", "N", "N", "N", "Ga", "Ga", "Ga", "Ga", "Ga", "Ga", "Ga", "N", "N", "N", "N", "N", "N", "N", "Ga", "Ga", "Ga", "Ga", "Ga", "Ga", "Ga", "N", "N", "N", "N", "N", "N", "N", "Ga", "Ga", "Ga", "Ga", "Ga", "Ga", "Ga", "N", "N", "N", "N", "N", "N", "N", "Ga", "Ga", "Ga", "Ga", "Ga", "Ga", "Ga", "N", "N", "N", "N", "N", "N", "N", "Ga", "Ga", "Ga", "Ga", "Ga", "Ga", "Ga", "N", "N", "N", "N", "N", "N", "N", "Ga", "Ga", "Ga", "Ga", "Ga", "Ga", "Ga", "N", "N", "N", "N", "N", "Ga", "N", "N", "Ga", "Ga", "Ga", "Ga", "Ga", "Ga", "As", "As", "As", "As", "As", "As", "Pd", "Pd", "Pd", "Pd", "As", "As", "As", "As", "As", "As", "As", "As", "Pd", "Pd", "Pd", "Pd", "As", "As", "As", "As", "As", "As", "As", "As", "Pd", "Pd", "Pd", "Pd", "As"], "cartesian_positions_angstrom": [[-0.424, -3.4, -14.77], [3.162, -4.204, -14.763], [0.476, -8.99, -14.77], [5.132, -6.764, -13.915], [1.712, -5.993, -13.914], [2.738, -9.349, -13.904], [4.79, -11.986, -13.27], [2.466, -11.477, -12.723], [0.008, -4.696, -12.728], [-0.853, -8.715, -12.735], [3.189, -7.371, -12.457], [1.602, -2.767, -12.306], [0.002, -5.455, -10.683], [3.127, -11.079, -10.679], [-1.533, -8.324, -10.685], [1.63, -8.235, -10.705], [3.21, -5.576, -10.711], [4.717, -8.275, -10.723], [1.594, -2.763, -10.465], [4.783, -11.97, -10.147], [3.162, -9.226, -10.097], [1.589, -6.414, -10.096], [4.813, -6.449, -10.103], [-0.105, -3.66, -10.004], [0.071, -9.125, -9.998], [3.222, -3.782, -9.994], [4.783, -11.966, -8.143], [1.586, -6.433, -8.098], [4.794, -6.442, -8.103], [3.187, -9.215, -8.099], [0.019, -9.195, -8.055], [-0.02, -3.67, -8.06], [3.188, -3.703, -8.053], [-0.008, -5.527, -7.475], [3.198, -11.049, -7.474], [4.782, -13.798, -7.476], [1.612, -8.272, -7.462], [4.763, -8.274, -7.461], [3.191, -5.545, -7.461], [1.593, -2.762, -7.458], [3.192, -11.047, -5.507], [1.599, -8.281, -5.498], [-0.004, -5.524, -5.508], [4.778, -8.281, -5.498], [3.189, -5.528, -5.498], [1.594, -2.762, -5.498], [-0.0, 0.004, -5.508], [3.19, -3.684, -4.882], [0.001, -9.201, -4.882], [4.783, -11.966, -4.877], [3.189, -9.206, -4.877], [1.593, -6.442, -4.877], [-0.003, -3.682, -4.881], [4.785, -6.442, -4.876], [3.188, -3.682, -2.917], [0.0, -9.204, -2.917], [4.783, -11.965, -2.917], [3.188, -9.204, -2.917], [1.594, -6.443, -2.917], [0.0, -3.682, -2.917], [4.783, -6.443, -2.917], [3.188, -11.045, -2.277], [1.594, -8.284, -2.277], [0.0, -5.522, -2.277], [4.783, -8.284, -2.277], [3.188, -5.522, -2.277], [1.594, -2.761, -2.277], [0.0, 0.0, -2.277], [3.188, -11.045, -0.32], [1.594, -8.284, -0.32], [0.0, -5.522, -0.32], [4.783, -8.284, -0.32], [3.188, -5.522, -0.32], [1.594, -2.761, -0.32], [0.0, 0.0, -0.32], [3.188, -3.682, 0.32], [0.0, -9.204, 0.32], [4.783, -11.965, 0.32], [3.188, -9.204, 0.32], [1.594, -6.443, 0.32], [0.0, -3.682, 0.32], [4.783, -6.443, 0.32], [3.188, -3.682, 2.277], [0.0, -9.204, 2.277], [4.783, -11.965, 2.277], [3.188, -9.204, 2.277], [1.594, -6.443, 2.277], [0.0, -3.682, 2.277], [4.783, -6.443, 2.277], [3.188, -11.045, 2.917], [1.594, -8.284, 2.917], [0.0, -5.522, 2.917], [4.783, -8.284, 2.917], [3.188, -5.522, 2.917], [1.594, -2.761, 2.917], [0.0, 0.0, 2.917], [3.187, -11.05, 4.886], [1.592, -8.275, 4.876], [0.003, -5.524, 4.882], [4.784, -8.288, 4.88], [3.182, -5.527, 4.884], [1.592, -2.761, 4.884], [0.003, 0.003, 4.884], [3.183, -3.688, 5.506], [0.008, -9.201, 5.502], [4.789, -11.961, 5.512], [3.178, -9.201, 5.491], [1.589, -6.443, 5.523], [0.0, -3.688, 5.506], [4.783, -6.443, 5.494], [3.166, -9.198, 7.444], [4.788, -6.448, 7.453], [0.019, -9.195, 7.466], [3.174, -3.694, 7.475], [4.795, -11.955, 7.487], [1.586, -6.441, 7.504], [-0.004, -3.691, 7.475], [1.579, -2.747, 8.083], [0.006, -5.512, 8.154], [3.176, -11.034, 8.059], [4.762, -8.298, 8.06], [6.387, -5.532, 8.068], [3.199, -5.541, 8.101], [1.602, -8.278, 8.139], [3.156, -11.036, 9.999], [0.029, -0.018, 10.015], [1.561, -2.723, 10.046], [4.736, -8.313, 9.994], [3.226, -5.554, 10.074], [-0.04, -3.596, 10.736], [1.624, -8.262, 10.134], [0.003, -5.497, 10.2], [3.151, -3.678, 10.597], [4.734, -11.995, 10.634], [0.025, -9.167, 10.751], [4.84, -6.492, 10.675], [3.203, -9.238, 10.757], [1.638, -6.428, 10.828], [3.893, -12.137, 12.923], [3.005, -3.938, 12.99], [5.813, -7.526, 12.867], [-0.072, -9.07, 13.284], [3.538, -9.752, 13.29], [2.11, -6.175, 13.397], [1.54, -10.443, 14.698], [5.563, -9.141, 14.738], [4.751, -13.258, 14.845], [4.082, -6.811, 14.778], [0.008, -5.888, 15.059], [3.124, -11.914, 16.136], [1.184, -2.882, 16.066], [2.083, -8.389, 16.016], [3.395, -5.474, 16.85], [4.305, -8.859, 16.878], [0.511, -0.715, 16.895], [0.146, -5.925, 17.589], [4.105, -10.971, 18.247], [1.694, -4.094, 18.216], [0.918, -8.215, 18.239], [4.9, -6.814, 18.297], [1.683, -10.521, 18.786], [0.071, -2.746, 19.614], [2.876, -7.455, 19.604], [5.375, -4.775, 19.622], [4.964, -10.001, 20.403], [-0.367, -7.959, 20.421], [2.114, -5.303, 20.397], [1.706, -10.522, 21.226], [0.925, -1.778, 21.776], [3.292, -8.692, 21.762], [4.083, -4.521, 21.771], [0.112, -5.918, 21.787], [4.895, -6.838, 22.254]]}}], "run_times": ["structure search with the learned potential PET-MAD, 2 runs (173 to 174 atoms): 763 to 768 s each on 16 vCPUs (AMD EPYC).", "r²SCAN relaxation in our DFT code, 2 runs (173 to 174 atoms): 266 to 339 s each on 16 vCPUs (AMD EPYC, Intel Xeon).", "r²SCAN single point in our DFT code (174 atoms): 1,601 s on 16 vCPUs (Intel Xeon).", "r²SCAN single point in our DFT code (173 atoms): 283 s on 16 vCPUs (AMD EPYC)."]}